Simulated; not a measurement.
{"property": "capture of carriers at a defect's level", "host": "wurtzite AlN", "formula": "AlN", "space_group": "P6_3mc", "defect": "Si on a site of N", "symbol": "Si_N", "level": "(+2/+1)", "series": ["Capture at the levels of Si_N in wurtzite AlN", "Capture at the (+2/+1) level of Si_N in wurtzite AlN, alone and with a neighbouring defect", "Capture at the (+2/+1) level of defects on a site of N in wurtzite AlN", "Capture at the (+2/+1) level of Si on an anion's site, in several hosts"], "method": "Every value is calculated by DFT, and not measured, in our plane-wave PAW DFT code. Each is under its method's name: the screened hybrid HSE06; DD-r²SCAN, which is r²SCAN with a share of 1/ε∞ = 0.236 of unscreened exact exchange; the middle-range hybrid HISS; or plain r²SCAN, whose gap is too narrow. The cell has 160 sites, on r²SCAN's lattice, with one mean-value k-point and smooth cutoffs centred on 480 eV (HSE06 and HISS) and 510 eV (DD-r²SCAN and r²SCAN). Each charge's start came from a search of many sites, shapes and spins in r²SCAN and HSE06. HSE06 relaxed those starts. To find two states that a downhill path joins, one charge's structure is then given the other charge and relaxed. Each method relaxed both states at those spins, and followed each along the line through the minima, with closed shells kept unpolarised. Lower electronic states were searched for at both minima's structures, and not at the other points. The points take a looser SCF tolerance than the default, which moved a test's energy by under 0.2 meV. Where the carrier leaves its orbital on the defect, the difference of the two curves is extended as a straight line. Levels have Kumagai and Oba's correction (Phys. Rev. B 89, 195205), and count from that method's own band edges. The ions beyond the cell are added, as a second vibration that a point charge displaces, to the relaxation energies, Huang–Rhys factors, light, barriers and cross-sections. Cross-sections follow Alkauskas, Yan and Van de Walle (Phys. Rev. B 90, 075202), on each method's anharmonic curves. All take HSE06's electron–phonon coupling with the bands within 26 meV of the edge, uncorrected for the cell's charge, and a point charge's Sommerfeld factor at HSE06's harmonic mean mass. That analysis is by our own code. There is no spin–orbit coupling, dispersion term, vibrational entropy or narrowing of the gap by vibrations.", "lab_check": {"result": "This kind missed most of the marks that were set before it was compared with measurements. Only its levels passed. The figures are HSE06's, mostly for Si, Ge and GaN, and no gate oxide or silicon nitride was checked.", "levels": "Passed in HSE06 and DD-r²SCAN, and missed in the other two. 55 of 57 were found, and missed by 0.13 eV on average (10% of the gap), and by up to 0.67. DD-r²SCAN's missed by 0.13, HISS's by 0.18 and r²SCAN's by 0.28. Differences within a host missed by 0.14 eV, which is 90% of their mean size, though those over 0.2 eV had the right sign in 93% of pairs. The only three in oxides (Ga₂O₃ and ZnO) were all about 0.4 eV too shallow (34 to 71% of their depth). HSE06's gaps of GaN and AlN are 8% too narrow, and the other hybrids' 5 to 16% too wide. Oxides' gaps may be further off.", "relaxation_energies": "Missed. 20 were too large by 0.17 eV on average (53% of the measured mean), as an offset and not a factor, and the other hybrids' were larger still. In GaN about 0.07 eV of that comes from how the measured ones are defined. Changes within a host were good to 28%, and those over 0.1 eV had the right sign in 96% of pairs. Ten phonon energies were 37% too low, largely as they leave out the ions beyond the cell.", "light": "Missed. All 16 energies were too low, by 0.45 eV on average (17%; DD-r²SCAN's missed by 12% and HISS's by 11%) and by up to 1.3 in ZnO, though changes over 0.2 eV within a host all had the right sign. Ten widths in GaN were within 11% on average, but their order was unreliable.", "cross_sections": "Missed badly. 30 of 44 got a value. The 16 that release under three times their relaxation energy were off by a median factor of 10, and by up to 10⁵. The other 14 were off by a median factor of about 6,000, and by up to 10¹⁰ or more, nearly all too low, as were all 7 at attractive centres.", "barriers": "Missed. The cross-sections' own had a value for only 11, which missed by 0.02 eV on average, or as much as their size. Of the 16 classical barriers on the curves, 8 were under 0.1 eV, and the rest were 0.12 to 2.3 eV. So a high barrier or a small cross-section here doesn't show that the real capture is slow."}, "known_error": "A random sample, of 69 levels of 25 defects, was repeated in HSE06 in a cell about twice as large, at one k-point. In gaps over 2 eV the levels moved by 0.3% of the gap on average, the relaxation energies by 1.5% of their mean and the barriers by 5% of theirs. In narrower gaps those were 1.3%, 7% and 27%, the last mostly in a few cases. Cross-sections typically moved under twofold, but at worst by over 10⁵ (in Ge). By the later, fuller set of those repeats, about one in nine distances between the minima, and one in seven Huang–Rhys factors, moved by 10% or more. Searching 26 crossings in all coordinates changed their barriers by about 20% of their mean, and lowered 5 by over 0.1 eV. In a small cell, VASP's HSE06 repeated 172 sums of the two relaxation energies to 0.3% of their mean in the wider gaps, and to 0.5% in the narrower. In one more it ended in another electronic state, and was 55% higher. A barrier that rests on an extended curve is rough. Searching 47 defects again, with three times the random moves, found a state that was over 0.1 eV lower at 5 of their 154 stable charges (3%), all in oxides.", "definitions": "Q is the mass-weighted distance along the straight line from the higher charge's minimum (x = 0) to the lower's (x = 1). A charge's relaxation energy is its energy at the other's structure above its own minimum. Its phonon energy is from the cell's curvature along Q about that minimum, and its Huang–Rhys factor counts the phonons in its relaxation. A barrier on the curves is the least classical energy at which the two states meet, with the carrier at its band's edge. Tunnelling or a crossing off the line can make a real activation energy far lower, and a repulsive centre's field adds to it. Marcus's is (released − λ)²/4λ, for the mean relaxation energy λ, where the two are within twofold. A capture is inverted if it releases more than the final charge's relaxation energy. Light's energies are vertical ones, between the level and that band's edge. They're given where they lie in the gap and both charges keep the carrier on the defect, and don't show that it glows. A width is at half height, for a Gaussian. It takes one vibration along the line for all those in the cell, and so is narrower than they would give wherever soft and stiff ones both take part. A cross-section is for direct capture by many phonons alone, into one final structure, and is the coefficient over √(3kT/m), with the density-of-states mass. It leaves out capture through excited or hydrogen-like states, other vibrations, Auger capture and light, so a real one can be far larger. The carrier is taken to be in its band, though many oxides trap holes by themselves. A host's atom between the sites, with an empty site beside it, has sometimes just swung aside by about 1 Å, with its bonds whole. A small v is a vacancy.", "notes_with_values_in_HSE06_unless_they_name_another_method": ["Some of these results are doubtful; see the notes after them."], "band_gap_eV": {"HSE06": 5.59, "DD-r²SCAN": 6.65, "HISS": 6.62, "r²SCAN": 4.91}, "level_above_valence_band_eV": {"HSE06": 1.66, "DD-r²SCAN": 2.13, "HISS": 2.08, "r²SCAN": 1.14}, "distance_between_the_minima_u½Å": {"HSE06": 1.49, "DD-r²SCAN": 1.51, "HISS": 1.49, "r²SCAN": 1.55}, "longest_move_of_an_atom_Å": {"HSE06": 0.14, "DD-r²SCAN": 0.15, "HISS": 0.15, "r²SCAN": 0.16}, "part_of_each_relaxation_energy_from_ions_beyond_the_cell_eV": 0.2, "states": [{"charge": 2, "net_spin_μB": 3, "structure_in_HSE06": "One Si lies 0.31 Å from a 4-fold site of N, with 4 Al at 2.39 to 2.42 Å and 3 N at 2.94 Å. Of the host's other atoms, these have drawn together: N–Al from 3.08 to 2.11 Å.", "relaxation_energy_eV": {"HSE06": 0.71, "DD-r²SCAN": 0.75, "HISS": 0.78, "r²SCAN": 0.67}, "phonon_energy_meV": {"HSE06": 45, "DD-r²SCAN": 46, "HISS": 47, "r²SCAN": 42}, "Huang_Rhys_factor": {"HSE06": 13.0, "DD-r²SCAN": 14.0, "HISS": 14.0, "r²SCAN": 13.0}}, {"charge": 1, "net_spin_μB": 2, "structure_in_HSE06": "One Si lies on a 4-fold site of N, with 4 Al at 2.26 to 2.41 Å. Of the host's other atoms, these have drawn together: N–Al from 3.08 to 2.28 Å.", "relaxation_energy_eV": {"HSE06": 0.75, "DD-r²SCAN": 0.79, "HISS": 0.82, "r²SCAN": 0.72}, "phonon_energy_meV": {"HSE06": 46, "DD-r²SCAN": 46, "HISS": 48, "r²SCAN": 42}, "Huang_Rhys_factor": {"HSE06": 14.0, "DD-r²SCAN": 14.0, "HISS": 15.0, "r²SCAN": 14.0}}], "electron_capture": {"reaction": "Si_N(+2) + e⁻ → Si_N(+1)", "centre": "attractive", "energy_released_eV": {"HSE06": 3.93, "DD-r²SCAN": 4.51, "HISS": 4.54, "r²SCAN": 3.77}, "barrier_rests_on_an_extended_curve_in": "HSE06, DD-r²SCAN, HISS and r²SCAN", "barrier_on_the_curves_eV": {"HSE06": "over 2.5", "DD-r²SCAN": "over 2.5", "HISS": "over 2.5", "r²SCAN": "over 2.5"}, "Marcus's_barrier_eV": {"HSE06": "over 2.5", "DD-r²SCAN": "over 2.5", "HISS": "over 2.5", "r²SCAN": "over 2.5"}, "emitted_light_eV": {"HSE06": 3.18, "DD-r²SCAN": 3.72, "HISS": 3.72, "r²SCAN": 3.05}, "its_width_at_0_K_eV": {"HSE06": 0.52, "DD-r²SCAN": 0.53, "HISS": 0.54, "r²SCAN": 0.5}, "absorbed_light_that_frees_the_carrier_eV": {"HSE06": 4.64, "DD-r²SCAN": 5.26, "HISS": 5.32, "r²SCAN": 4.44}, "doubts_on_the_cross_section": "In HSE06 the capture releases over three times its relaxation energy, where one vibration gives far too little, and other routes usually take over. An attractive centre often captures much faster through its hydrogen-like states.", "direct_multiphonon_cross_section_at_300_K_cm²": {"HSE06": "under 1e-24", "DD-r²SCAN": "under 1e-24", "HISS": "under 1e-24", "r²SCAN": "under 1e-24"}, "in_HSE06": {"coupling_eV_per_u½Å": 0.0048, "coupling_taken_at": "Si_N(+1)", "Sommerfeld_factor_at_300_K": 22.0}}, "hole_capture": {"reaction": "Si_N(+1) + h⁺ → Si_N(+2)", "centre": "repulsive", "energy_released_eV": {"HSE06": 1.66, "DD-r²SCAN": 2.13, "HISS": 2.08, "r²SCAN": 1.14}, "barrier_on_the_curves_eV": {"r²SCAN": 0.09}, "Marcus's_barrier_eV": {"HSE06": 0.3, "DD-r²SCAN": 0.61, "HISS": 0.51, "r²SCAN": 0.07}, "emitted_light_eV": {"HSE06": 0.95, "DD-r²SCAN": 1.39, "HISS": 1.3, "r²SCAN": 0.46}, "its_width_at_0_K_eV": {"HSE06": 0.49, "DD-r²SCAN": 0.5, "HISS": 0.52}, "absorbed_light_that_frees_the_carrier_eV": {"HSE06": 2.42, "DD-r²SCAN": 2.92, "HISS": 2.9, "r²SCAN": 1.86}, "direct_multiphonon_cross_section_at_300_K_cm²": {"HSE06": 2.4e-22, "DD-r²SCAN": 1e-24, "HISS": 4.8e-24, "r²SCAN": 2.2e-20}, "its_range_among_the_hybrids_in_decades": 2.4, "in_HSE06": {"coupling_eV_per_u½Å": 0.0038, "coupling_taken_at": "Si_N(+2)", "Sommerfeld_factor_at_300_K": 0.0011, "coefficient_at_300_K_cm³_per_s": 2.2e-15, "cross_section_cm²": {"150 K": 1.6e-23, "450 K": 1.3e-21}, "its_activation_energy_near_300_K_eV": 0.1}}, "agreement_between_methods": {"the_level_lies": {"in the gap's lower half": "HSE06, DD-r²SCAN, HISS and r²SCAN"}, "the_lower_barrier_on_the_curves_is": {"the hole's": "HSE06, DD-r²SCAN, HISS and r²SCAN"}, "the_electron's_capture_is": {"inverted": "HSE06, DD-r²SCAN, HISS and r²SCAN"}, "the_hole's_capture_is": {"inverted": "HSE06, DD-r²SCAN, HISS and r²SCAN"}, "range_of_λ_among_the_hybrids_as_percent_of_its_mean": 9}, "atoms_in_HSE06": {"orbital_that_takes_the_carrier": "By Löwdin's projections at x = 0.5 and one k-point, which can make like atoms differ, it has 51% on Si1 (mostly p) and 9% on Al3 (mostly p), and 3% on the half of the atoms that is furthest from the defect.", "bonds_and_near_distances_that_change_most_Å_from_+2_to_+1": ["N1–Al4 2.110 → 2.281", "Al3–Si1 2.388 → 2.263", "Al1–Si1 2.387 → 2.309", "Al2–Si1 2.387 → 2.309", "Al5–Al4 2.606 → 2.679", "Al6–Al4 2.606 → 2.679"], "columns": "atom | place at x = 0, in Å from the defect's middle | move to x = 1, in Å | moments at x = 0 and 1, in μB | Bader charges likewise", "nearest_atoms": ["Si1 | 0.00 0.00 0.00 | 0.00 -0.03 0.14 | 1.25 0.82 | -1.03 -1.60", "Al1 | 1.85 1.08 1.04 | -0.06 0.04 -0.02 | 0.18 0.13 | 2.41 2.40", "Al2 | -1.85 1.08 1.05 | 0.06 0.04 -0.02 | 0.18 0.13 | 2.41 2.40", "Al3 | 0.00 -2.15 1.04 | 0.00 0.01 -0.06 | 0.17 0.07 | 2.41 2.41", "Al4 | 0.00 0.01 -2.42 | 0.00 -0.03 0.14 | 0.11 0.13 | 2.46 2.44", "N1 | 0.00 0.01 -4.53 | 0.00 -0.01 -0.03 | 0.00 0.00 | -2.52 -2.51", "Al5 | -1.65 0.96 -4.18 | 0.03 -0.01 0.02 | 0.01 0.01 | 2.48 2.48", "Al6 | 1.66 0.96 -4.18 | -0.03 -0.01 0.02 | 0.01 0.01 | 2.48 2.48"]}, "curves_in_HSE06": {"columns": "x | Q in u½Å | the cell's energy in eV above its own minimum, of Si_N(+2) | of Si_N(+1). Brackets mark a point that the curve leaves out, as one charge's electrons are changing their state there or before it, and a dash one that wasn't obtained.", "points": ["-2.11 | -3.14 | 2.619 | –", "-1.57 | -2.34 | 1.412 | –", "-1.05 | -1.56 | 0.609 | –", "-0.52 | -0.77 | 0.145 | (1.134)", "0.00 | 0.00 | 0.000 | 0.553", "0.25 | 0.37 | 0.033 | 0.311", "0.50 | 0.74 | 0.130 | 0.138", "0.75 | 1.12 | 0.291 | 0.034", "1.00 | 1.49 | 0.512 | 0.000", "1.50 | 2.24 | 1.136 | 0.139", "2.05 | 3.05 | 2.060 | 0.597", "2.61 | 3.88 | 3.259 | 1.394", "3.21 | 4.78 | (4.766) | 2.591"]}, "host_crystal": {"primitive_cell_Å": ["3.1071 0.0000 0.0000", "-1.5536 2.6908 0.0000", "0.0000 0.0000 4.9789"], "supercell_matrix": [[-4, 0, 0], [1, -2, 2], [2, 5, 0]], "nearest_image_Å": 12.4, "means_over_directions_in_r²SCAN": {"optical_permittivity": 4.24, "static_permittivity": 8.23, "mean_longitudinal_optical_phonon_meV": 113}, "masses_of_one_band_and_valley_in_HSE06": {"electron": {"density_of_states": 0.3, "harmonic_mean": 0.3}, "hole": {"density_of_states": 1.6, "harmonic_mean": 0.64}}}, "notes_on_the_results": {"notes_with_values_in_HSE06_unless_they_name_another_method": ["In the search for starts Si_N(+2) had another spin within 0.1 eV, so its spin is undecided."]}, "run_times": ["HSE06 relaxation and search for lower electronic states in our DFT code, 3 runs (160 atoms): 18 to 30 s each on one H100.", "HSE06 in our DFT code: both charges' relaxations, the points of both curves, and the searches for lower electronic states (160 atoms): 133 s on one H100.", "HSE06 relaxation of the perfect supercell, and band edges in the primitive cell, in our DFT code (160 atoms): 16 s on one H200.", "HSE06 electron–phonon couplings with the band edges in our DFT code (160 atoms): 103 s on one H100.", "DD-r²SCAN in our DFT code: both charges' relaxations, the points of both curves, and the searches for lower electronic states (160 atoms): 176 s on one H100.", "DD-r²SCAN relaxation of the perfect supercell, and band edges in the primitive cell, in our DFT code (160 atoms): 17 s on one H200.", "HISS in our DFT code: both charges' relaxations, the points of both curves, and the searches for lower electronic states (160 atoms): 181 s on one H100.", "HISS relaxation of the perfect supercell, and band edges in the primitive cell, in our DFT code (160 atoms): 34 s on one H200.", "r²SCAN in our DFT code: both charges' relaxations, the points of both curves, and the searches for lower electronic states (160 atoms): 852 s on 32 vCPUs (Intel Xeon).", "r²SCAN relaxation of the perfect supercell, and band edges in the primitive cell, in our DFT code (160 atoms): 12 s on one H200."]}